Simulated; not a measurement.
{"formula": "LiLa4CoO8", "space_group": "Cmmm", "property": "altermagnetism and spin splitting", "method": {"name": "r²SCAN+U (U = 2.3 eV on Co)", "program": "dft", "known_error": "Its classing of a given order agreed with a second analysis for all 137 antiferromagnets in our tests, so it is as sure as the calculated order and structure."}, "notes": ["These values belong to the calculated collinear order, which may well not be the real one, and another order would have others.", "The remaining notes are on the crystal's structure and ground state.", "In our tests on oxides, the gap in r²SCAN with a U missed measured ones by 0.5 eV on average, and was about as often too wide as too narrow.", "r²SCAN+U can choose the wrong magnetic order, or give one to a crystal that really has none."], "structure": {"cell": {"a": 5.301, "b": 12.978, "c": 5.304}, "sites": [["Li", "2a", 0, 0, 0], ["La", "4i", 0, 0.3619, 0], ["La", "4j", 0, 0.1373, 0.5], ["Co", "2c", 0.5, 0, 0.5], ["O", "4i", 0, 0.1804, 0], ["O", "4j", 0, 0.3212, 0.5], ["O", "8o", 0.2546, 0, 0.2556]], "relaxed_in": "r²SCAN+U (U = 2.3 eV on Co)", "starting_structure": "a calculated one from the Materials Project"}, "values": {"is_altermagnet": false, "largest_spin_moment_within_a_sphere_μB": 1.7}, "ground_state": {"method": "r²SCAN+U", "program": "dft", "energy_above_hull_meV_per_atom": 0, "magnetic_order": "antiferromagnetic"}, "notes_on_the_results": {"notes": ["In the calculated order, spins are opposed in all of the Co–Co pairs at 5.30 Å and in half at 7.01 Å. The real crystal's pattern can be another.", "It isn't an altermagnet, since a translation takes one spin's atoms to the other's, which makes the two spins' bands the same at every k-point. None of the orders that were searched is one."]}}